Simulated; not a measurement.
{"formula": "La2Ru", "space_group": "Pnma", "property": "Bader charges", "method": {"name": "r²SCAN, with Bader's analysis of the density", "program": "our DFT code", "known_error": "In our tests on over 100 crystals, our DFT code's and VASP's mean charges of an element differed by 0.01 e in the median, and by about 0.3 e at most, in perchlorates, where our DFT code's match a calculation with all the electrons."}, "notes": ["A Bader charge is not an oxidation state: in a salt it's usually smaller, and in an alloy it also counts how the atoms share the space.", "Our own script averages the atoms' charges, and gives any maximum of the density on a bond between two like atoms of a non-metal or metalloid to those atoms.", "Electrons between the atoms, as in an electride, count as an atom's unless the density has a maximum there."], "structure": {"cell": {"a": 7.353, "b": 5.387, "c": 8.454}, "sites": [["La", "4c", 0.033, 0.25, 0.1563], ["La", "4c", 0.1243, 0.25, 0.6068], ["Ru", "4c", 0.2455, 0.25, 0.9333]], "relaxed_in": "r²SCAN", "starting_structure": "a calculated one from the Open Quantum Materials Database"}, "values": {"mean_charges_e": {"La": 0.97, "Ru": -1.94}, "mean_basin_volumes_Å3": {"La": 25.7, "Ru": 32.4}}, "ground_state": {"method": "r²SCAN", "program": "our DFT code", "energy_above_hull_meV_per_atom": 0, "magnetic_order": "none"}, "run_times": {"this_property": ["Our DFT code, r²SCAN single point with Bader charges (12 atoms, 280 k-points): 11 s on 16 vCPUs (AMD EPYC)."]}}